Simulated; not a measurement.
{"formula": "CoSn(PO4)2", "space_group": "P2_1/m", "property": "altermagnetism and spin splitting", "method": {"name": "r²SCAN+U (U = 2.3 eV on Co)", "program": "dft", "known_error": "Its classing of a given order agreed with a second analysis for all 137 antiferromagnets in our tests, so it is as sure as the calculated order and structure."}, "notes": ["The values leave out spin–orbit coupling.", "The remaining notes are on the crystal's structure and ground state.", "In our tests on oxides, the gap in r²SCAN with a U missed measured ones by 0.5 eV on average, and was about as often too wide as too narrow.", "r²SCAN+U can choose the wrong magnetic order, or give one to a crystal that really has none."], "structure": {"cell": {"a": 4.89, "b": 5.892, "c": 9.903, "beta": 90.52}, "sites": [["Co", "2e", 0.0776, 0.25, 0.2202], ["Sn", "2e", 0.4354, 0.25, 0.7217], ["P", "2e", 0.6127, 0.25, 0.4095], ["P", "2e", 0.872, 0.25, 0.9094], ["O", "2e", 0.1776, 0.25, 0.8771], ["O", "2e", 0.3097, 0.25, 0.3879], ["O", "2e", 0.6851, 0.25, 0.561], ["O", "2e", 0.8334, 0.25, 0.0587], ["O", "4f", 0.28, 0.5494, 0.1655], ["O", "4f", 0.241, 0.5436, 0.6595]], "relaxed_in": "r²SCAN+U (U = 2.3 eV on Co)", "starting_structure": "a calculated one from the Materials Project"}, "values": {"is_altermagnet": false, "largest_spin_moment_within_a_sphere_μB": 2.6}, "ground_state": {"method": "r²SCAN+U", "program": "dft", "energy_above_hull_meV_per_atom": 34, "magnetic_order": "antiferromagnetic"}, "notes_on_the_results": {"notes": ["In the calculated order, spins are parallel out to 4.89 Å, and opposed in half of the Co–Co pairs at 5.31 Å and in all at 5.89 Å. The real crystal's pattern can be another.", "It isn't an altermagnet, since a translation takes one spin's atoms to the other's, which makes the two spins' bands the same at every k-point. None of the orders that were searched is one."]}}